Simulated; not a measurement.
{"formula": "AgScSe2", "space_group": "P-3m1", "property": "point defect", "of": {"defect": "Zr on Sc's site"}, "method": {"name": "DD-RSH-CAM supercell at one k-point, with the atoms held where r²SCAN left them after a search in PBEsol, and corrected for its size", "program": "VASP 6.6.1, with our DFT code for the band gap and the permittivities, our DFT code for the step to the valence-band top, and pydefect 0.10.1 for the correction", "known_error": "Seventeen donors' levels were 0.19 eV from measured ones on average, but the six deeper than 0.1 eV were 0.4 off and the worst 1.7. Any check of this hybrid's levels against measurement, here or in the notes, used r²SCAN's step from the supercell's highest filled level to the valence-band top. None was repeated with the hybrid's own step, which is used here. That step is calculated in our DFT code, and is taken to be the same in VASP."}, "notes": ["Charges from +1 to −3 were calculated, in a supercell of 48 atoms whose images lie 10.2 Å apart. There, at one mean-value k-point, away from Γ, VASP relaxed 20 defect structures with PBEsol, and then, with r²SCAN, the best at each charge that the defect held. A relaxation stops, often at its first step in the second functional, once it is predicted to gain under 4 meV more in the first or 8 meV in the second, and that gain is counted. One that runs out of steps may have up to 50 meV left. The size correction (after Kumagai and Oba) uses a static permittivity of 16 to 27 by axis.", "Only the nearest neighbours are listed, so longer bonds may be left out.", "The remaining notes are on the crystal's structure and ground state.", "r²SCAN puts Cu's and Ag's filled d levels too high, so such a compound's gap is typically 0.6 to 1.1 eV too narrow, and can close."], "caution": "Some of these results are doubtful; see the notes after them.", "values": {"host_band_gap_eV": 1.71, "stable_charges": [1, 0], "further_charges_may_be_stable": true, "transition_levels": [{"charges": "+1/0", "above_valence_band_eV": 1.45, "below_conduction_band_eV": 0.27}]}, "structure": {"cell": {"a": 3.896, "c": 6.627}, "sites": [["Ag", "1a", 0, 0, 0], ["Sc", "1b", 0, 0, 0.5], ["Se", "2d", "1/3", "2/3", 0.2683]], "relaxed_in": "r²SCAN", "starting_structure": "a calculated one from the Materials Project"}, "ground_state": {"method": "r²SCAN", "program": "our DFT code", "energy_above_hull_meV_per_atom": 0, "magnetic_order": "none"}, "notes_on_the_results": {"notes": ["VASP then ran DD-RSH-CAM on four of the defect's structures and on the perfect cell, with the atoms held. Those are the states that were stable in r²SCAN or might become so, with any other spin that lay lowest in PBEsol but that neither of the two could hold, and the hybrid hasn't tested any other charge. The valence-band top is the perfect cell's highest level, moved by DD-RSH-CAM's own step from its k-point to the true top, and the gap of 1.7 eV is DD-RSH-CAM's by our DFT code. The step from the perfect cell's highest filled level to the valence-band top is 0.48 eV, by two DD-RSH-CAM runs in our DFT code on r²SCAN's structures: the perfect supercell at its one k-point, and the crystal's own cell on a k-mesh. Having only one k-point shifts that level, usually downwards through the exact exchange, and counting the step from it cancels that error. DD-RSH-CAM's share of exact exchange falls from 100% at short range to 10% at long range, which is the inverse of the crystal's electronic permittivity, and is half way between at 0.4 Å.", "As the Fermi level rises through the gap, the defect's charge goes from +1 to 0. (+1/0) lies 1.45 eV above the valence-band top and 0.27 eV below the conduction-band bottom. No negative state was found to be stable in the gap (though the crossing (0/−1) lies only 0.01 eV inside the conduction band).", "Counting from the valence-band top, the study from r²SCAN's energies, in HSE06's gap of 1.5 eV, has (+1/0) at 1.28 eV. That puts (+1/0) 0.24 eV below HSE06's conduction-band bottom.", "At a charge of +1, it has 6 Se at 2.71 Å and 2 Ag at 3.34 Å, where Sc had 6 Se at 2.72 Å and 2 Ag at 3.31 Å. At a charge of 0, with one unpaired electron and 70% of the atoms' spin on one Zr, it has 6 Se at 2.74 to 2.76 Å and 2 Ag at 3.33 Å, where Sc had 6 Se at 2.72 Å and 2 Ag at 3.31 Å.", "Where Zr has a partly filled d or f shell, its levels are less sure, since its structures and spins come from semilocal functionals, and a hybrid too can misplace such a shell. At a charge of −1 the extra electrons spread widely from each of the search's usual starting structures that settled in PBEsol, whose conduction band lies too low. A DX centre isn't ruled out."]}, "run_times": {"this_property": ["Our DFT code, r²SCAN DFPT permittivity and Born charges with their ground state (4 atoms, 196 k-points, 726-point k-mesh for the density and further k-points of its own for the field's response): 62 s on 4 vCPUs (AMD EPYC).", "Our DFT code, RPA@r²SCAN dielectric matrix at one q-point with its ground state (4 atoms, 9 k-points, 782 empty bands, 150 eV screening cutoff): 9 s on 4 vCPUs (AMD EPYC).", "Our DFT code, DD-RSH-CAM single point (4 atoms, 196 k-points): 15 s on 16 vCPUs (AMD EPYC).", "Our DFT code, DD-RSH-CAM's screened stand-in single point with band energies (4 atoms, 196 k-points, bands at 3 k-points): 43 s on 16 vCPUs (AMD EPYC).", "Our DFT code, r²SCAN single point (4 atoms, 144 k-points): 5 s on 4 vCPUs (AMD EPYC).", "Our DFT code, HSE06 single point with band energies (4 atoms, 196 k-points, bands at 3 k-points): 34 s on 16 vCPUs (AMD EPYC).", "Our DFT code, r²SCAN single point with band energies (4 atoms, 243 k-points, bands at 4 k-points): 5 s on 4 vCPUs (AMD EPYC).", "Our DFT code, r²SCAN DFPT Γ-point phonons, permittivity and Born charges with their ground state (4 atoms, 196 k-points, 405-point k-mesh for the density and further k-points of its own for the field's response): 72 s on 4 vCPUs (AMD EPYC).", "pydefect, finite-size charge corrections, 26 runs: 2 to 4 s each on 4 vCPUs (AMD EPYC), summing to 71 s.", "Our DFT code, DD-RSH-CAM single point of the perfect supercell for the step to the valence-band top (48 atoms, 1 k-point): 29 s on 16 vCPUs (Intel Xeon).", "Our DFT code, DD-RSH-CAM single point with band edges for the step to the valence-band top (4 atoms, 256 k-points): 9 s on 16 vCPUs (Intel Xeon).", "Its runs, timed or not, include those on the perfect crystal, and the semilocal search for the defect's structures."]}}